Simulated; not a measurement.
{"formula": "TiNiRuZn", "space_group": "Pmmm", "property": "Mössbauer parameters", "of": {"nucleus": "99Ru"}, "method": {"name": "r²SCAN", "program": "dft", "known_error": "In our tests its isomer shifts missed 11 measured ones by 0.06 mm/s on average, of a range of 1.9."}, "notes": ["The parameters are for atoms at rest. Velocities are for the γ ray of 89.4 keV. The coupling is eQVzz, for the excited level's tabulated quadrupole moment Q of +231 mb (Stone, IAEA, INDC(NDS)-0833, 2021).", "The isomer shift is against Ru metal, from the density at the nucleus by a straight line that is fitted to the measured shifts of 11 sites. Four of those are complex ions, which we calculated in salts of our own choice. We haven't compared this nucleus's calculated couplings with measured ones."], "values": {"sites": {"Ru": {"isomer_shift_mm_per_s": -0.2, "quadrupole_coupling_mm_per_s": -0.78, "Vzz_1e21_V_per_m2": -10.0, "asymmetry": 0.7, "Vzz_axis": "along c"}}}, "structure": {"cell": {"a": 3.205, "b": 3.924, "c": 4.135}, "sites": [["Ti", "1a", 0, 0, 0], ["Ni", "1d", 0.5, 0, 0.5], ["Ru", "1f", 0.5, 0.5, 0], ["Zn", "1g", 0, 0.5, 0.5]], "relaxed_in": "r²SCAN", "starting_structure": "a calculated one from the Alexandria database"}, "ground_state": {"method": "r²SCAN", "program": "dft", "energy_above_hull_meV_per_atom": 78, "magnetic_order": "none"}, "notes_on_the_results": {"notes": ["By Löwdin's projections, Ru's d orbitals hold 7.69 electrons, and dxy + dx²−y² − (dxz + dyz)/2 − dz² is −0.09, with z along the axis of Vzz. These counts move charge from anions to cations, so they compare only between sites with like neighbours, and to about 0.03 electron. A positive imbalance makes Vzz more positive, but uneven p orbitals, which aren't counted, often outweigh it."]}, "run_times": {"this_property": ["r²SCAN single point with electric field gradients, 2 runs (4 atoms): 12 s (7,560 k-points) and 21 s (19,000 k-points) on 16 vCPUs (AMD EPYC).", "r²SCAN single point (4 atoms, 3,960 k-points): 67 s on 4 vCPUs (Intel Xeon).", "Together these used 13 vCPU-minutes."]}}